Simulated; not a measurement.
{"formula": "Mg6CuGa", "space_group": "I4/mmm", "property": "optical response and colour of a metal", "method": {"name": "r²SCAN", "program": "dft", "known_error": "In our tests on 21 metals, its reflectance near 633 nm missed the measured one by 4 percentage points in the median, but by 19 to 28 in copper, TiN and AuAl₂, and in an earlier test by 38 in VN."}, "notes": ["The spectrum is that of independent particles, without local fields or spin–orbit coupling. The free electrons' damping isn't calculated, but taken as 0.1 eV. The transitions between bands are smeared by 0.1 eV, and their lifetimes, which would smooth peaks and dips, are left out.", "A reflectance is a flat surface's at normal incidence, and the colour is that of its mirror reflection in daylight. They and ε are means over polarisations. The film is free-standing and has that mean ε, and the sunlight is AM1.5G. The sphere is far smaller than the wavelength, and a value for a range is a mean over photon energy.", "The lowest plasmon is taken as the first energy at which ε₁ rises through zero with an ε₂ under 2, or under 5 if that zero is sharp. The strongest peak of energy loss can lie far higher. Over 8 eV ε₁ often grazes zero, so the plasmon can be many eV wide, and another zero could have counted. Its energy hasn't been tested against measurement."], "structure": {"cell": {"a": 4.459, "c": 15.824}, "sites": [["Mg", "4e", 0, 0, 0.2487], ["Mg", "8g", 0, 0.5, 0.1065], ["Cu", "2a", 0, 0, 0], ["Ga", "2b", 0, 0, 0.5]], "relaxed_in": "r²SCAN", "starting_structure": "a calculated one from the Alexandria database"}, "values": {"unscreened_plasma_energy_of_free_electrons_eV": 7.21, "least_unscreened_plasma_energy_over_polarisations_eV": 7.06, "polarisation_of_plasmon_and_onset": "none, as they are those of the mean ε", "lowest_plasmon_eV": 11.85, "interband_onset_eV": null, "reflectance_percent": {"450 nm": 88, "550 nm": 87, "633 nm": 87, "650 nm": 86}, "permittivity_at_633_nm": {"ε1": -33, "ε2": 16}, "interband_ε2": {"0.5 eV": 105, "0.75 eV": 79, "1 eV": 53, "1.25 eV": 36, "1.5 eV": 39, "2 eV": 14, "3 eV": 3.9, "5 eV": 1.5}, "plasmonic_quality_−ε1/ε2_at_633_nm": 2.1, "colour_CIELAB": {"L*": 95, "a*": 0, "b*": 0, "C*": 1}, "sunlight_absorbed_by_an_opaque_piece_percent": 14, "daylight_through_a_10_nm_film_percent": 19, "width_of_hyperbolic_range_eV": 0.0, "absorption_of_a_small_sphere_in_water_um2_per_um3": {"400 to 700 nm": 6.0, "700 to 1350 nm": 1.7}, "mean_interband_ε2_from_800_to_2500_nm": 59}, "ground_state": {"method": "r²SCAN", "program": "dft", "energy_above_hull_meV_per_atom": 71, "magnetic_order": "none"}, "notes_on_the_results": {"notes": ["The free electrons' plasma energy is 7.21 eV (7.1 across c and 7.5 along c). With the transitions between bands, the lowest plasmon lies at 11.85 eV, where the mean ε₁ rises through zero and ε₂, with the free electrons' part, is 0.18.", "The mean ε₂ of the transitions between bands is already over 1 at 0.3 eV, the lowest energy that is looked at, so no onset is given. A clear window, in which it stays under 1 just above the plasmon, is looked for only where the plasmon lies under 5 eV.", "The absorption of a small sphere of it in water has no strong, clear peak between 0.5 and 5 eV, but rises to 239 μm² per μm³ by 5 eV. The sphere's plasmon needs ε₁ near −3.5 and a small ε₂."]}, "run_times": {"this_property": ["r²SCAN single point with independent-particle optics (8 atoms, 400 k-points, 200-point k-mesh for the optics, 95 bands, k·p interpolation between the k-points): 56 s on 4 vCPUs (AMD EPYC)."]}}